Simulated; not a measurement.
{"formula": "BiAt", "space_group": "C2/m", "property": "orbital make-up of the electronic states", "method": {"name": "r²SCAN+rVV10, with Löwdin's projections of the states", "program": "our DFT code", "known_error": "In our tests on 61 crystals, our DFT code and VASP agreed within 0.05 eV on a centre and 1 point on a share nine times in ten, but another choice of orbitals often changes a share by 10 to 60% of itself, and typically moves a centre by 0.1 eV, or by 0.3 for an early metal's d and 0.7 for a metal's p."}, "notes": ["Our DFT code projects the states on free atoms' orbitals, made orthogonal by Löwdin's method, and our own script averages over energy, so counts and shares are approximate.", "A shell's centre is the mean energy of the middle 80% of its filled states, over all its element's atoms, and its marks are the means around their 10% and 90% points. Its count includes its share of the bonds, so a formally empty shell has one too.", "Energies are from the valence-band top, and states are counted down to −17 eV. A shell may have gaps between its marks, so its centre is a mean and needn't be a level. Weight in a distant band can pull a mark far out, and the centre too.", "The shares of the highest filled and the lowest empty state are means over any states that are degenerate with them. Those within 0.3 eV can differ, since a flatter band nearby can outweigh that state.", "The rest of the states lies in shells that aren't named, such as most elements' outer s, or in no orbital, as between the atoms.", "These states are calculated without spin–orbit coupling, which would split At 6p and Bi 6p, and could mix or swap the make-up of the band edges.", "The remaining notes are on the crystal's structure and ground state.", "Nearly all the compounds of At from which the hull is built are copies of like elements' compounds, so a missing competing phase is likelier than usual.", "Spin–orbit coupling, left out unless a result names it, is strong in At. In our r²SCAN tests it raised four astatides' formation energies by 0.2 eV per At atom, lowered KAtF₄'s by as much, and narrowed the astatides' gaps by up to 0.9 eV.", "Without spin–orbit coupling, the gap in r²SCAN+rVV10 of a compound of Pb, Bi or Po can be far wider than the real one, as it is in PbTe and Bi₂Te₃.", "With spin–orbit coupling a gap in r²SCAN+rVV10 is usually too narrow, so it needn't be nearer the real one than the gap without."], "values": {"filled_shells": {"Bi 6s": {"electrons_per_atom": 1.9, "centre_eV": -10.52, "lower_mark_eV": -12.0, "upper_mark_eV": -5.9}, "Bi 6p": {"electrons_per_atom": 2.9, "centre_eV": -2.45, "lower_mark_eV": -6.7, "upper_mark_eV": -0.6}, "At 6p": {"electrons_per_atom": 5.2, "centre_eV": -2.46, "lower_mark_eV": -4.1, "upper_mark_eV": -1.1}}, "shares_within_0.3_eV_of_the_valence_band_top_percent": {"Bi 6p": 61, "At 6p": 32, "Bi 6s": 6, "the rest": 2}, "shares_within_0.3_eV_of_the_conduction_band_bottom_percent": {"Bi 6p": 70, "At 6p": 18, "Bi 6s": 4, "the rest": 8}, "shares_of_the_highest_filled_state_percent": {"Bi 6p": 63, "At 6p": 25, "Bi 6s": 10, "the rest": 2}, "shares_of_the_lowest_empty_state_percent": {"Bi 6p": 73, "At 6p": 14, "Bi 6s": 5, "the rest": 9}}, "structure": {"cell": {"a": 15.013, "b": 4.419, "c": 10.693, "beta": 107.94}, "sites": [["Bi", "4i", 0.1788, 0, 0.4899], ["Bi", "4i", 0.203, 0, 0.7851], ["At", "4i", 0.136, 0, 0.1151], ["At", "4i", 0.4577, 0, 0.2802]], "relaxed_in": "r²SCAN+rVV10", "starting_structure": "a guess, made by putting other elements into another crystal's structure, with its cell estimated from like compounds, by learned potentials and a fit to DFT's volumes"}, "ground_state": {"method": "r²SCAN+rVV10", "program": "our DFT code", "energy_above_hull_meV_per_atom": 13, "magnetic_order": "none"}, "run_times": {"this_property": ["Our DFT code, r²SCAN+rVV10 single point with density of states (8 atoms, 147 k-points, 1,014-point k-mesh for the density of states): 82 s on 16 vCPUs (Intel Xeon)."]}}